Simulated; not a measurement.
{"material": "a (100) superlattice of anatase TiO₂ and SnO₂, with 1 and 1 planes of cations in turn, stress-free", "wanted": "its permittivity, soft modes and gap, as a capacitor's dielectric", "series": ["a (hkl) superlattice of anatase TiO₂ and SnO₂, with 1 and 1 planes of cations in turn, stress-free: the layers' plane changes", "a (100) superlattice of anatase TiO₂ and another oxide, with 1 and 1 planes of cations in turn, stress-free: that oxide changes", "a (100) superlattice of anatase TiO₂ and SnO₂, stress-free: the number of planes of each changes"], "method": "Plane-wave PAW DFT in VASP 6.6.1 (a patched build, r10), at 0 K and without spin, in a neutral periodic cell, Ti₄Sn₄O₁₆. It has a cutoff of 600 eV, mostly the GW potentials, a correction for Pulay stress, and 8 k-points, moved a quarter of a step off Γ. The learned potential PET-MAD searched for distortions from 34 shaken starts, and PBEsol relaxed its lowest minimum. Each functional relaxed the atoms and the lattice itself, and went on downhill wherever a vibration at Γ was unstable, alone or with a strain, whose stiffness was taken from the learned potential. So only distortions with this cell's period were tried. Force constants are by central differences: along all 69 directions in PBEsol, and along the soft and polar ones (16 in r²SCAN+rVV10 and 17 in the LDA) in the others, with PBEsol's between the rest. Optical permittivities and Born charges are by perturbation theory, which VASP doesn't have for meta-GGAs. So each permittivity that is labelled r²SCAN+rVV10 has that functional's structure and forces, but PBEsol's optical part and Born charges on that structure. For fields of 1 MV/cm, the atoms are relaxed at fixed strain under the field's forces on their zero-field Born charges, with the symmetry that the field leaves. Gaps are on a finer mesh through Γ. A hybrid's is for the r²SCAN+rVV10 structure, as PBEsol's gap there plus the hybrid's change from it on a coarse mesh. The dielectric-dependent hybrid is PBE0 with its share of exact exchange set to 1 over PBEsol's mean optical permittivity there.", "definitions": "Permittivities are relative and at fixed strain, for one domain with classical ions at 0 K, and have no part from moving walls, hopping defects or carriers. a, b and c are the conventional axes of the ideal anatase structure, as this cell deforms them. Where it shears them, values along a, b and c are along the three perpendicular directions that lie nearest to them. A mean is a third of the trace. A numerical range is for every force constant being 0.1 eV/Å² stiffer or softer, and a permittivity is given as over a value where a direction that carries a dipole is too flat to resolve. The permittivity between two fields is the change in electric displacement over the change in field, each applied to the relaxed cell. An axis's soft mode is the lowest transverse vibration that gives at least a tenth of the ions' permittivity along it, or else the one that gives most. Where several give about a tenth, a slight change in the forces can change which that is. A negative frequency is an imaginary one. A polar distortion is one that allows a polarisation which the ions on their ideal sites wouldn't, and may be only a dopant's off-centring. Shifts are from the nearest ideal sites, less the anions' mean shift. Their polarisation has no part from the electrons, and includes that of the atoms that move around a dopant or vacancy, which isn't ferroelectricity. Space groups hold within 0.012 Å, and coordinations are Hoppe's effective ones. A cell's framework is the bonds of the cations on Ti's sites, up to 1.3 times each one's mean length. The cell counts as its phase while it keeps most of the ideal framework's bonds, gains few others, and keeps roughly its shape, so it may be tilted, distorted, or rebuilt around a dopant.", "known_errors": ["Against measurements, where the first method is judged by marks that were set beforehand. In these checks alone, a cell with any polar distortion counts as having a 1/ε of 0, since none of the measured crystals is ferroelectric.", "1/ε of rutile, anatase, SnO₂ and GeO₂ at room temperature, in r²SCAN+rVV10, PBEsol and the LDA: 7 values are off by a mean 27%, 31% and 21%, or with signs −23%, −31% and −19% (mark 20%). That misses.", "1/ε of rutile, titanates and BaZrO₃ under 50 K, in r²SCAN+rVV10, PBEsol and the LDA: 6 values are off by a mean 32%, 49% and 31%, or with signs −27%, −49% and −2.7% (mark 20%). That misses.", "1/ε between undoped oxides or their axes, in r²SCAN+rVV10, PBEsol and the LDA: 20 changes are off by 23%, 24% and 26% of their mean size (mark 50%); the sign is right in 20, 20 and 20 of 20 (mark 80%). That passes. Scored again afterwards, with each polar cell's own permittivity: 20 changes are off by 24%, 26% and 26% of their mean size; the sign is right in 20, 19 and 20 of 20.", "SrTiO₃'s permittivity between ±1 MV/cm at room temperature, from a fit that is probably extrapolated, and which of two directions in rutile a field lowers more, in r²SCAN+rVV10, PBEsol and the LDA: 1 value is off by 39%, 54% and 17%, or with signs 39%, 54% and 17% (mark 30%); the sign is right in 1, 1 and 1 of 1 (mark 100%). That misses.", "Undoped oxides' soft modes at room temperature, in r²SCAN+rVV10, PBEsol and the LDA: 11 values are off by a mean 17%, 27% and 15%, or with signs −14%, −27% and −9% (mark 15%). That misses.", "Undoped oxides' lattice constants at room temperature, in r²SCAN+rVV10, PBEsol and the LDA: 12 values are off by a mean 0.2%, 0.3% and 1.2%, or with signs −0.2%, −0.3% and −1.2% (mark 0.5%). That passes.", "Undoped oxides' optical permittivity, which for the first method is PBEsol's on its structure, in r²SCAN+rVV10, PBEsol and the LDA: 7 values are off by a mean 15%, 16% and 15%, or with signs 15%, 16% and 15% (mark 10%). That misses.", "Undoped oxides' gaps, mostly optical ones, in HSE06, the dielectric-dependent hybrid, r²SCAN+rVV10, PBEsol and the LDA: 18 values are off by a mean 8%, 6%, 29%, 42% and 40%, or with signs −2.6%, 3.0%, −29%, −42% and −40% (mark 10%); 11 changes are off by 38%, 20%, 38%, 48% and 43% of their mean size (mark 50%); the sign is right in 10, 11, 10, 9 and 10 of 11 (mark 80%). That passes.", "No superlattice has a check against measurements.", "A ferroelectric cell's permittivity is that of one frozen domain. So a dopant or strain that makes it more polar can lower it here, and yet raise it at room temperature, by bringing the Curie point nearer. No such permittivity has a check against measurements.", "A finer k-mesh moved a soft mode's force constant by up to 0.1 eV/Å² in rutile, anatase and SrTiO₃, which is about 3% of a permittivity of 100, and 30% of one of 1,000. Equivalent axes can differ by as much. Four cases were repeated whole on finer meshes, which moved their gaps by under 1%.", "In the first 63 repeats in Quantum ESPRESSO, with other potentials, PBEsol's 1/ε differed by a median 3%. Soft crystals differed more: KTaO₃'s permittivity was about 330 here and 2,500 there, and BaO's 109 and 75.", "The learned potential slightly favours polar forms. Of the first 135 cells that were searched again from another seed, two ended lower, by 1 and 4 meV per formula unit. "], "static_permittivity_normal_to_the_layers": {"r²SCAN+rVV10": 64.8, "PBEsol": 74.6, "LDA": 50.3}, "static_permittivity_along_a_b_c": {"r²SCAN+rVV10": [64.8, 73.8, 13.6], "PBEsol": [74.6, 105, 13.9], "LDA": [50.3, 58.0, 13.5]}, "mean_static_permittivity": {"r²SCAN+rVV10": 50.7, "PBEsol": 64.6, "LDA": 40.6}, "optical_permittivity_along_a_b_c": {"PBEsol on the r²SCAN+rVV10 structure": [5.59, 5.14, 5.07], "PBEsol": [5.61, 5.13, 5.1], "LDA": [5.58, 5.11, 5.03]}, "normal to the layers": {"static_permittivity's_numerical_range": {"r²SCAN+rVV10": [62.7, 67.2], "PBEsol": [71.6, 78.0], "LDA": [49.1, 51.6]}, "permittivity_between_fields_of_±1_MV_per_cm": {"r²SCAN+rVV10": 59.9, "PBEsol": 66.4, "LDA": 48.9}, "polarisation_gained_in_each_field_uC_per_cm2": {"r²SCAN+rVV10": [5.22, 5.22], "PBEsol": [5.79, 5.79], "LDA": [4.24, 4.24]}, "energy_stored_in_each_field_J_per_cm3": {"r²SCAN+rVV10": [2.47, 2.47], "PBEsol": [2.71, 2.71], "LDA": [2.07, 2.07]}}, "soft_mode_along_a_b_c_per_cm": {"r²SCAN+rVV10": [115, 42, 404], "PBEsol": [105, 36, 394], "LDA": [127, 41, 406]}, "its_share_of_the_ions'_permittivity": {"r²SCAN+rVV10": [0.7, 0.46, 0.92], "PBEsol": [0.72, 0.58, 0.86], "LDA": [0.58, 0.41, 0.85]}, "the_cell's_lowest_and_highest_optical_vibration_per_cm": {"PBEsol": [36, 784]}, "gap_eV": {"r²SCAN+rVV10": 2.51, "PBEsol": 2.13, "LDA": 2.11, "HSE06": 3.65, "dielectric-dependent hybrid": 3.84}, "dielectric-dependent_hybrid's_share_of_exact_exchange": 0.19, "space_group": {"r²SCAN+rVV10": "Pmma", "PBEsol": "Pmma", "LDA": "Pmma"}, "a_b_c_A": {"r²SCAN+rVV10": [3.835, 3.9, 10.009], "PBEsol": [3.828, 3.907, 10.09], "LDA": [3.797, 3.873, 10.016]}, "angles_deg": {"r²SCAN+rVV10": [90.0, 90.0, 90.0], "PBEsol": [90.0, 90.0, 90.0], "LDA": [90.0, 90.0, 90.0]}, "volume_per_formula_unit_A3": {"r²SCAN+rVV10": 37.43, "PBEsol": 37.73, "LDA": 36.82}, "mean_polar_shift_of_Ti_along_a_b_c_A": {"r²SCAN+rVV10": [0.0, 0.0, 0.0], "PBEsol": [0.0, 0.0, 0.0], "LDA": [0.0, 0.0, 0.0]}, "what_explains_them_in_r²SCAN+rVV10": {"by_element": {"Sn": {"mean_bond_A": 2.036, "shortest_bond_A": 1.995, "coordination": 5.9, "largest_shift_A": 0.06, "mean_PBEsol_born_charge_along_a_b_c_e": [3.98, 4.14, 4.91]}, "Ti": {"mean_bond_A": 1.968, "shortest_bond_A": 1.922, "coordination": 6.0, "largest_shift_A": 0.12, "mean_PBEsol_born_charge_along_a_b_c_e": [6.62, 6.09, 4.8]}, "O": {"largest_shift_A": 0.19, "mean_PBEsol_born_charge_along_a_b_c_e": [-2.65, -2.56, -2.43]}}, "framework's_bonds": {"ideal": 48, "lost": 0, "new": 0}, "valence_edge": {"over_the_mean_potential_at_the_oxygen_cores_eV": 122.31, "elements'_shares": {"O": 0.95}}, "conduction_edge": {"over_the_mean_potential_at_the_oxygen_cores_eV": 124.82, "elements'_shares": {"Ti": 0.98}}}, "changes": {"from": "anatase TiO₂, stress-free", "1000 over the mean static permittivity": {"r²SCAN+rVV10": -1.3, "PBEsol": -3.8, "LDA": 2.2, "methods_agree_on_the_sign": "no"}, "the gap, in eV": {"r²SCAN+rVV10": -0.04, "PBEsol": -0.01, "LDA": 0.0, "HSE06": -0.04, "dielectric-dependent hybrid": 0.34, "methods_agree_on_the_sign": "no"}}, "second_code": {"method": "PBEsol in Quantum ESPRESSO 7.5, with PseudoDojo's norm-conserving potentials at 100 Ry, on VASP's PBEsol structure and k-points. It has its own optical permittivity, Born charges and forces, with the ions free only along VASP's responses to fields. A negative inverse means that this structure is unstable there.", "1000_over_each_principal_static_permittivity": {"VASP": [9.5, 13.4, 71.8], "Quantum ESPRESSO": [10.1, 14.0, 73.2]}, "mean_optical_permittivity": {"VASP": 5.28, "Quantum ESPRESSO": 5.24}, "its_pressure_less_VASP's_GPa": 0.5}, "r²SCAN+rVV10_structure": {"cell_A": [[3.835, 3.9, 0.0], [3.835, -3.9, 0.0], [-0.001, 0.0, -10.009]], "fractional_positions": {"Sn": "0.0000 0.5000 0.5063; 0.5000 0.0000 0.5063; 0.2500 0.2500 0.2437; 0.7500 0.7500 0.2437", "Ti": "0.0000 0.0000 0.9882; 0.2500 0.7500 0.7618; 0.7500 0.2500 0.7618; 0.5000 0.5000 0.9882", "O": "0.0000 0.5000 0.2959; 0.0000 0.5000 0.7193; 0.0000 0.0000 0.7961; 0.5000 0.0000 0.2959; 0.2500 0.2500 0.0307; 0.2500 0.2500 0.4541; 0.5000 0.0000 0.7193; 0.0000 0.0000 0.1886; 0.2500 0.7500 0.5614; 0.2500 0.7500 0.9539; 0.5000 0.5000 0.7961; 0.7500 0.2500 0.5614; 0.7500 0.7500 0.0307; 0.7500 0.7500 0.4541; 0.7500 0.2500 0.9539; 0.5000 0.5000 0.1886"}}, "run_times": ["a search with the learned potential PET-MAD, 3 runs (24 atoms): 56 to 94 s each on 16 vCPUs (AMD EPYC).", "PBEsol permittivity and Born charges by perturbation theory in Quantum ESPRESSO (24 atoms): 2,088 s on 16 vCPUs (Intel Xeon).", "PBEsol forces on displaced atoms in Quantum ESPRESSO, 3 runs (24 atoms): 440 to 504 s each on 16 vCPUs (AMD EPYC, Intel Xeon)."]}